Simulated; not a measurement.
{"formula": "Ti2FeAu", "space_group": "P4/mmm", "property": "magnetocrystalline anisotropy and orbital moments", "method": {"name": "r²SCAN with spin–orbit coupling, in the projected form, by second variation, summed by tetrahedra", "program": "dft", "known_error": "On 20 ferromagnetic metals in our tests, given their measured structures and orders, it had the measured easy direction for 16 and the anisotropy constant within a factor of two for 10, but another order can reverse its sign. r²SCAN has no unique form for spins that can tilt. On 60 random magnets with small cells, in the DFT code but with smearing, older PAW data and coarser k-meshes, the spin–orbit part in its multicollinear form, which we trust less, differed from the projected form's by a median of 21%, and had the other sign for 6. In the projected form, second variation came within 10% of self-consistent runs for 56 of the 58 of those that had both."}, "notes": ["With so heavy an element, second variation can be a third off a self-consistent result.", "The anisotropy is for 0 K, and includes the dipolar energy. We haven't tested the orbital moments against measurements.", "The remaining notes are on the crystal's structure and ground state.", "r²SCAN puts the magnetic metals Cr, Fe and Co too low in energy beside many of their compounds, so one that has been made can seem unstable, most of all where that element is among its competing phases.", "r²SCAN can give a metal moments that are too large, or that the real one lacks, and can choose the wrong order."], "caution": "The crystal's structure or ground state is in some doubt; see the notes after the results.", "structure": {"cell": {"a": 3.074, "c": 6.486}, "sites": [["Ti", "2g", 0, 0, 0.2202], ["Fe", "1c", 0.5, 0.5, 0], ["Au", "1d", 0.5, 0.5, 0.5]], "relaxed_in": "r²SCAN", "starting_structure": "a calculated one from the Alexandria database"}, "values": {"anisotropy_constant_MJ_per_m3": 0.82, "anisotropy_energy_meV_per_magnetic_atom": 0.31, "easy_axis": "c", "direction_is_clear_of_the_k_point_error": true, "orbital_moments_μB": {"spins along c": {"Ti": -0.001, "Fe": 0.034}, "spins along a": {"Ti": -0.009, "Fe": 0.038}}}, "ground_state": {"method": "r²SCAN", "program": "dft", "energy_above_hull_meV_per_atom": 33, "magnetic_order": "antiferromagnetic"}, "notes_on_the_results": {"notes": ["In the calculated order, spins are parallel out to 6.15 Å, and opposed in all of the Fe–Fe pairs at 6.49 Å and in none at 6.87 Å. The real crystal's pattern can be another.", "Spin–orbit coupling is added to the collinear state by second variation. In r²SCAN the spin moments within atomic spheres are Ti ±0.63, Fe ±2.08 μB. The magnetic atoms are taken to be those of Fe.", "The easy axis is c. Spins at right angles to it, along a, cost 0.312 meV per magnetic atom more, so K = 0.82 MJ/m³, to within about 0.11 from the k-points and how they are summed.", "In meV per magnetic atom, the energy along a less that along c is made of +0.299 from spin–orbit coupling in second variation with smearing, +0.029 from removing the smearing and −0.015 from the dipolar fields between the atoms (without a sample's shape). Half the change in each element's spin–orbit energy is Ti −0.016, Fe −0.055, Au +0.321. That splits what two elements cause together equally between them, and would add up to the first part if second order were exact.", "Orbital moments are means over a site's atoms, projected on orthogonalised (Löwdin) atomic orbitals, in second variation, and positive where parallel to the atom's spin.", "The dipolar part is summed over the spin density of the run without spin–orbit coupling. It leaves out each atom's field on itself, taking an atom to be all the points that lie nearest to it. With touching spheres as the atoms, it would be −0.016 meV per magnetic atom, in place of −0.015.", "In its projected form, r²SCAN sees the spin density only along the direction that is being tested, so a tilt of the spins away from that direction has no exchange field.", "The finest k-mesh has 7,776 points. The directions' energies are summed on it by tetrahedra, which have no smearing but converge more slowly with the k-mesh. The density, the spin and orbital moments and the elements' shares have a Gaussian smearing of 0.1 eV. The PAW data and the cutoff, of 561 eV, are the defaults of the DFT code.", "The remaining notes are on the crystal's structure and ground state.", "Against the structure on which the magnetic orders were first compared, the lowest one's relaxation strains the crystal by up to 2.0%."]}, "run_times": {"this_property": ["r²SCAN single point (8 atoms, 288 k-points, spin-polarised): 40 s on 4 vCPUs (Intel Xeon).", "NumPy and SciPy, dipolar sum over the spin density: 8 s on 4 vCPUs (Intel Xeon).", "r²SCAN single point with force-theorem magnetic anisotropy, continued from the converged state, 2 runs (8 atoms, 288 k-points, spin-polarised): 4.8 min (2,304-point k-mesh for the non-self-consistent bands) and 9.8 min (7,776-point k-mesh for the non-self-consistent bands) on 4 vCPUs (Intel Xeon).", "Together these used 62 vCPU-minutes."]}}